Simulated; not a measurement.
{"formula": "NaIn2CrCl6", "space_group": "P2_1/c", "property": "effective masses", "method": {"name": "r²SCAN+U+rVV10 without spin–orbit coupling or phonons, as the bare bands' conductivity masses, averaged over each edge's carriers at 300 K", "program": "The DFT code and BoltzTraP2 26.3.1", "known_error": "We have no test on magnets, whose masses depend strongly on the functional and the U."}, "notes": ["A carrier's mass is the harmonic mean over directions.", "The distance to the next band is the least at one k-point, among the states within 0.1 eV of the edge.", "Spin–orbit coupling on its heavy atoms can change the masses markedly.", "The moments are held in their order, which a real crystal may have lost at 300 K. Another order, even of nearly the same energy, can halve or double a heavy mass.", "These masses can depend strongly on the U, and with the same U two codes differed by a quarter in one of our tests. Real carriers in such a crystal may hop as small polarons, which are left out.", "Coordinates of k are in the reciprocal axes of the conventional cell.", "The remaining notes are on the crystal's structure and ground state.", "In our tests on five chlorides and bromides, the gap in r²SCAN with a U was up to 1.5 eV too narrow.", "r²SCAN+U+rVV10 can choose the wrong magnetic order, or give one to a crystal that really has none."], "caution": "Some of these results are doubtful; see the notes after them.", "values": {"electron_mass_mₑ": 2.8, "electron_masses_by_direction_mₑ": {"along b": 1.9, "along a": 2.2, "normal to the ab plane": 14}, "electron_density_of_states_mass_mₑ": 2.8, "effective_density_of_conduction_states_at_300_K_per_cm3": 1.2e+20, "conduction_bottom_at": "zone-boundary point k = (0.5, 0.5, −0.5)", "distance_to_the_next_conduction_band_of_its_spin_eV": 0.07, "hole_mass_mₑ": 2.4, "hole_masses_by_direction_mₑ": {"at 2° from the normal to the ab plane": 1.3, "along b": 3.6, "at 2° from a": 4.8}, "hole_density_of_states_mass_mₑ": 6.2, "effective_density_of_valence_states_at_300_K_per_cm3": 3.8e+20, "valence_top_at": "zone-boundary point k = (0, 0.5, 0)", "distance_to_the_next_valence_band_of_its_spin_eV": 0.0}, "structure": {"cell": {"a": 7.025, "b": 7.006, "c": 12.184, "beta": 124.39}, "sites": [["Na", "2a", 0, 0, 0], ["In", "4e", 0.2498, 0.0398, 0.7517], ["Cr", "2d", 0.5, 0, 0.5], ["Cl", "4e", 0.2031, 0.1923, 0.4746], ["Cl", "4e", 0.2926, 0.7244, 0.4818], ["Cl", "4e", 0.3173, -0.0016, 0.2676]], "relaxed_in": "r²SCAN+U+rVV10 (U = 1 eV on Cr)", "starting_structure": "a calculated one from the Alexandria database"}, "ground_state": {"method": "r²SCAN+U+rVV10", "program": "dft", "energy_above_hull_meV_per_atom": 28, "magnetic_order": "antiferromagnetic"}, "notes_on_the_results": {"notes": ["HSE06 puts the valence top at Γ, so the holes' masses may differ from these.", "The remaining notes are on the crystal's structure and ground state.", "The spins lie 7.0 Å or more apart and hardly couple, so they would be paramagnetic at all but the lowest temperatures."]}, "run_times": {"this_property": ["r²SCAN+U+rVV10 single point with band energies, 6 runs (20 atoms, 90 k-points, spin-polarised): from 45 s (bands at 51 k-points) to 2.4 min (bands at 320 k-points) on 16 vCPUs (Intel Xeon), summing to 9.3 min.", "BoltzTraP2, band interpolation and Boltzmann transport (20 atoms, 12 bands, 646 irreducible k-points): 35 s on 4 vCPUs (AMD EPYC).", "Together these used 2.5 vCPU-hours."]}}